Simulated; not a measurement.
{"formula": "MnPd12Sb3", "space_group": "P4/mmm", "property": "magnetic ground state among collinear orders", "method": {"name": "r²SCAN", "program": "dft", "known_error": "On metals of V to Ni other than oxides and halides in our tests, it told rightly whether a magnet has a net moment or is an antiferromagnet in 82 of 96, made strong magnets' net moments 14% too large on average, and gave moments to 13 of 22 that have no magnetic order. Its competing phases and elements may have used any of our builds. Put on one zero, their energies agreed within 0.13 meV per atom in nine of ten, but about one magnetic run in fifty ended in another state."}, "notes": ["The moments are spins alone, and a site's is that within a sphere whose radius is about 0.4 of its atom's shortest bond.", "A label such as Pd1 counts that element's sites, in the structure's order.", "The values with spin–orbit coupling rest on a further run, with no atom moved and the spins started along c. All the others leave it out.", "Plain r²SCAN's moments in the antiferromagnetic metals that we tested were about right where the measured ones are large, but 1 to 2 μB too high where those are about 2 μB or less. Plain r²SCAN also gives moments, small or large, to many metals that have no magnetic order."], "caution": "Some of these results are doubtful; see the notes after them.", "structure": {"cell": {"a": 4.002, "c": 15.895}, "sites": [["Mn", "1a", 0, 0, 0], ["Pd", "1c", 0.5, 0.5, 0], ["Pd", "1d", 0.5, 0.5, 0.5], ["Pd", "2h", 0.5, 0.5, 0.2512], ["Pd", "4i", 0, 0.5, 0.1211], ["Pd", "4i", 0, 0.5, 0.3744], ["Sb", "1b", 0, 0, 0.5], ["Sb", "2g", 0, 0, 0.2392]], "relaxed_in": "r²SCAN", "starting_structure": "a calculated one from the Alexandria database"}, "values": {"magnetic_order": "antiferromagnetic", "kind_of_order_is_decided_in_this_method": false, "net_moment_μB_per_formula_unit": 0.0, "site_moments_μB": {"Mn": [4.28, -4.28], "Pd1": [0.12, -0.12], "Pd3": [0.04, -0.04], "Pd4": [0.07, -0.07]}, "with_spin_orbit": {"sizes_of_spin_moments_μB": {"Mn": 4.28}}, "without_it_on_the_same_k_points": {"sizes_of_spin_moments_μB": {"Mn": 4.28}}, "list_of_orders": [{"order": "the ground state's order (spins opposed in none of the Mn–Mn pairs at 4.00 Å and all at 15.89 Å)", "energy_meV_per_magnetic_atom": -3.0}, {"order": "parallel spins", "energy_meV_per_magnetic_atom": 0}, {"order": "spins opposed in half of the Mn–Mn pairs at 4.00 Å and half at 15.89 Å", "energy_meV_per_magnetic_atom": 7.9}, {"order": "spins opposed in half of the Mn–Mn pairs at 4.00 Å and none at 15.89 Å", "energy_meV_per_magnetic_atom": 8.6}, {"order": "spins opposed in all of the Mn–Mn pairs at 4.00 Å and all at 15.89 Å", "energy_meV_per_magnetic_atom": 31}]}, "ground_state": {"method": "r²SCAN", "program": "dft", "energy_above_hull_meV_per_atom": 27}, "notes_on_the_results": {"notes": ["By their coarse meshes of k-points, the list's energies can be several meV off.", "The magnetic order is undecided, since the lowest states are too close to rank with confidence. One of them has a net moment of 4.9 μB per formula unit, and the values are for another. Spins are parallel out to 14.43 Å, and opposed in all of the Mn–Mn pairs at 15.89 Å and in none at 16.01 Å. The spins form alternating (001) layers, 15.9 Å apart.", "This is the lowest state found from seven collinear starts. The list's distances and energies, per Mn, are from rougher runs with fewer k-points, on the structure relaxed from parallel spins. With the full k-points, and relaxed only where that promised a gain, this state lies 1.8 meV per Mn below parallel spins. Relaxing this order promised next to no gain, so its structure is the one to which the parallel start relaxed. The list leaves out further states, from +10.0 up."]}}